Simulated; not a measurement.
{"formula": "TbMoO4Cl", "space_group": "C2/m", "property": "band gap under pressure", "method": {"name": "r²SCAN, from cells of slightly less and more volume with the shape and atoms relaxed, at 0 K", "program": "our DFT code", "known_error": "In our tests of r²SCAN on nine mostly stiff crystals without moments, the gap's dE/d ln V was on average 1.0 eV from the measured one and its dE/dP 7 meV per GPa, though a soft crystal's error per GPa can be many times that; none of those tests used our PAW files with 4f in the core."}, "notes": ["With 4f held in the core, the band edges are those of the other electrons, and the real crystal may have a 4f level between them.", "The remaining notes are on the crystal's structure and ground state.", "Tb is calculated as trivalent, with its 4f electrons held in the core, so their moment and levels are left out. Its PAW file is pslibrary's, regenerated with an added f projector that was set by agreement with VASP.", "Tb's filled 4f level can really lie above the anions' bands, and narrow the gap greatly.", "The gap in r²SCAN is usually too narrow, unless a real 4f level lies inside it."], "caution": "Some of these results are doubtful; see the notes after them.", "structure": {"cell": {"a": 10.259, "b": 7.26, "c": 6.842, "beta": 107.14}, "sites": [["Tb", "4i", 0.2229, 0, 0.1109], ["Mo", "4i", 0.3626, 0, 0.7317], ["O", "4i", 0.2951, 0, 0.4667], ["O", "4i", 0.4592, 0, 0.2017], ["O", "8j", 0.199, 0.3114, 0.1525], ["Cl", "4i", 0.0095, 0, 0.7632]], "relaxed_in": "r²SCAN", "starting_structure": "a calculated one from the Materials Project"}, "values": {"gap_slope_with_pressure_meV_per_GPa": 4.9, "gap_slope_with_log_volume_eV": -0.39, "least_direct_gap_slope_with_log_volume_eV": -1.05, "hydrostatic_bulk_modulus_GPa": 79.4}, "ground_state": {"method": "r²SCAN", "program": "our DFT code", "energy_above_hull_meV_per_atom": 0, "band_gap_eV": 2.98, "magnetic_order_without_4f_moments": "none"}, "notes_on_the_results": {"notes": ["With 2% less and more volume (steps of 0.02 in ln V), and the shape and atoms relaxed, the pressure changes by +1.65 and −1.52 GPa, which is a bulk modulus of 79.4 GPa. Each 1% of volume changes a by 0.24%, b by 0.35% and c by 0.38%, and the angles too.", "The r²SCAN gap changes by +10 meV when squeezed and by −6 meV when stretched, so dE/d ln V is −0.39 eV and dE/dP is 4.9 meV per GPa.", "The least direct gap changes by +23 meV when squeezed and by −19 meV when stretched, so its dE/d ln V is −1.05 eV and its dE/dP is 13.3 meV per GPa.", "A slope of under 1 eV in the volume is within the method's error, so even its sign is unsure."]}, "run_times": {"this_property": ["Our DFT code, r²SCAN relaxation in a fixed cell, 9 runs (14 atoms, 180 k-points): from 13 s (3 steps) to 35 s (6 steps) on 16 vCPUs (AMD EPYC), summing to 3.4 min.", "Our DFT code, r²SCAN single point with band energies, 3 runs (14 atoms, 48 k-points): from 7 s (bands at 56 k-points) to 12 s (bands at 55 k-points) on 16 vCPUs (AMD EPYC), summing to 27 s.", "Together these used 62 vCPU-minutes."]}}